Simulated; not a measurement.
{"formula": "Ba2PdAu7", "space_group": "P-4m2", "property": "orbital make-up of the electronic states", "method": {"name": "r²SCAN, with Löwdin's projections of the states", "program": "our DFT code", "known_error": "In our tests on 61 crystals, our DFT code and VASP agreed within 0.05 eV on a centre and 1 point on a share nine times in ten, but another choice of orbitals often changes a share by 10 to 60% of itself, and typically moves a centre by 0.1 eV, or by 0.3 for an early metal's d and 0.7 for a metal's p."}, "notes": ["Our DFT code projects the states on free atoms' orbitals, made orthogonal by Löwdin's method, and our own script averages over energy, so counts and shares are approximate.", "A shell's centre is the mean energy of the middle 80% of its filled states, over all its element's atoms, and its marks are the means around their 10% and 90% points. Its count includes its share of the bonds, so a formally empty shell has one too.", "Energies are from the Fermi level, and states are counted down to −12 eV, or −17 for Ba 5p. A shell may have gaps between its marks, so its centre is a mean and needn't be a level. Weight in a distant band can pull a mark far out, and the centre too.", "Densities of states are of both spins, and are converged to about 5%, except beside narrow peaks and in dips. Those at the Fermi level are averaged over about 0.1 eV, so beside a steep edge they take in its tail.", "The empty d shell of Ba is projected on for the shares, and not for the counts.", "The d shell of Ba is wide enough to take in part of the neighbours' states, so its weight at the Fermi level can be too high.", "These states are calculated without spin–orbit coupling, which would split Au 5d and Ba 5p."], "caution": "Some of these results are doubtful; see the notes after them.", "values": {"filled_shells": {"Ba 5p": {"electrons_per_atom": 6.0, "centre_eV": -13.55, "lower_mark_eV": -13.7, "upper_mark_eV": -13.1}, "Pd 4d": {"electrons_per_atom": 9.6, "centre_eV": -1.97, "lower_mark_eV": -4.4, "upper_mark_eV": -1.1}, "Au 5d": {"electrons_per_atom": 9.8, "centre_eV": -4.17, "lower_mark_eV": -5.6, "upper_mark_eV": -2.4}}, "states_at_the_fermi_level_per_eV_per_atom": 0.19, "mean_states_per_eV_per_atom_in_ranges_from_the_fermi_level": {"−1.5 to 0 eV": 0.49, "−0.3 to 0 eV": 0.23, "0 to 0.3 eV": 0.18, "0 to 1.5 eV": 0.37}, "shares_at_the_fermi_level_percent": {"Ba 5d": 19, "Au 5d": 18, "Pd 4d": 11, "the rest": 52}, "states_at_the_fermi_level_per_eV_per_atom_of_its_element": {"Ba 5d": 0.18, "Pd 4d": 0.21, "Au 5d": 0.05}}, "structure": {"cell": {"a": 4.414, "c": 12.12}, "sites": [["Ba", "2g", 0, 0.5, 0.2452], ["Pd", "1a", 0, 0, 0], ["Au", "1b", 0.5, 0.5, 0], ["Au", "1c", 0.5, 0.5, 0.5], ["Au", "1d", 0, 0, 0.5], ["Au", "2g", 0, 0.5, 0.642], ["Au", "2g", 0, 0.5, 0.8618]], "relaxed_in": "r²SCAN", "starting_structure": "a calculated one from the Alexandria database"}, "ground_state": {"method": "r²SCAN", "program": "our DFT code", "energy_above_hull_meV_per_atom": 65, "magnetic_order": "none"}, "repeats": [{"of": "the analysis of the shells", "report": ["Our own script projected VASP's r²SCAN states of our DFT code's structure on free atoms' orbitals, made orthogonal by Löwdin's method, so counts and shares are approximate.", "Filled states per atom, of the shells that this analysis covers, with their centre, and in brackets their mean energies around the 10% and the 90% mark: Ba 5p, 6.0 electrons at −13.55 eV (−13.73 to −13.16); Pd 4d, 9.6 electrons at −1.95 eV (−4.34 to −1.14); Au 5d, 9.8 electrons at −4.18 eV (−5.58 to −2.43).", "Energies are from the Fermi level, and states are counted down to −12 eV, or −17 for Ba 5p. A shell may have gaps between its marks, and a little weight in a distant band can pull either one far out."]}, {"of": "the analysis of the Fermi level", "report": ["Our own script projected VASP's r²SCAN states of our DFT code's structure on free atoms' orbitals, made orthogonal by Löwdin's method, so counts and shares are approximate.", "States at the Fermi level, per eV and per atom of each element: Ba 5d 0.172, Pd 4d 0.205 and Au 5d 0.047. So the states there are 19% Ba 5d, 11% Pd 4d, 18% Au 5d and 52% in other orbitals. The d shell of Ba is wide enough to take in part of its neighbours' states, so its share can be too high.", "All the states, of both spins, per eV and atom: 0.184 at the Fermi level. Below it they average 0.225 over 0.3 eV and 0.480 over 1.5 eV, and above it 0.178 and 0.372.", "Within 1.5 eV of the Fermi level, and averaged over about 0.1 eV, that density is highest (1.62) at the lower end of that range. It is lowest (0.17) at +0.15 eV."]}], "notes_on_the_results": {"notes": ["Within 1.5 eV of the Fermi level the density of states, per eV and atom and averaged over about 0.1 eV, is highest (1.63) at the lower end of that range. Within 1.5 eV of the Fermi level it is lowest (0.18) at +0.15 eV.", "The rest of the states lies in shells that aren't named, such as most elements' outer s, or in no orbital, as between the atoms. At the Fermi level it is so large that the named shells are a poor description. Most metals' empty p shells aren't projected on, so their neighbours' counts and shares take in part of that weight."]}, "run_times": {"this_property": ["Our DFT code, r²SCAN single point with density of states, 2 runs (10 atoms, 192 k-points, 1,350-point k-mesh for the density of states): 30 to 92 s each on 16 vCPUs.", "Of these, the runs added for the analysis of the shells (methods run: r²SCAN) used 8.0 vCPU-minutes.", "Of these, the runs added for the analysis of the Fermi level (methods run: r²SCAN) used 25 vCPU-minutes.", "A calculation may also rest on runs that weren't added for it."]}}